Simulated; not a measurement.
{"formula": "NaSrP", "space_group": "P-62m", "property": "Pockels effect", "method": {"name": "r²SCAN perturbation theory for χ⁽²⁾, the Raman tensors and the Born charges, and r²SCAN+rVV10 finite displacements for the vibrations at Γ, in a clamped cell at 0 K and at low optical frequency", "program": "The DFT code, with our own scripts for combining those by Veithen, Gonze and Ghosez's formula", "known_error": "In our tests on ten bulk crystals with gaps over 1.5 eV in r²SCAN, a main entry was typically 16% from the measured one and 0.6 to 1.3 times it, but three or four times off against films of AlN and GaN, and other entries were rougher."}, "notes": ["r is in Voigt's notation, with x along a and z along c. Symmetry gives the entries that aren't listed, and all change sign in the inverted crystal.", "Each largest value is over all polarisations of the light and directions of the field. The field's sense, which isn't given, is the one that makes r positive, and its parts' signs follow that.", "A field E changes the refractive index n by −n³rE/2.", "The remaining notes are on the crystal's structure and ground state.", "The gap in r²SCAN+rVV10 is typically 20 to 30% too narrow, by our tests."], "structure": {"cell": {"a": 7.631, "c": 4.47}, "sites": [["Na", "3f", 0.2417, 0, 0], ["Sr", "3g", 0.5848, 0, 0.5], ["P", "1b", 0, 0, 0.5], ["P", "2c", "1/3", "2/3", 0]], "relaxed_in": "r²SCAN+rVV10", "starting_structure": "a calculated one from the Materials Project"}, "values": {"largest_r_pm_per_V": 2.8, "largest_n3r_pm_per_V": 48.8, "largest_n3r_over_the_permittivity_along_the_field_pm_per_V": 3.22, "of_the_largest_r": {"light_polarised": "along a", "field": "along a", "electrons_part_pm_per_V": 1.53, "ions_part_pm_per_V": 1.27, "clamped_permittivity_along_the_field": 15.1, "vibrations_that_give_most": [{"frequency_cm-1": 210, "part_pm_per_V": 0.71, "kinetic_energy": "72% on P and 26% on Na"}, {"frequency_cm-1": 198, "part_pm_per_V": 0.66, "kinetic_energy": "74% on P and 23% on Na"}, {"frequency_cm-1": 143, "part_pm_per_V": -0.29, "kinetic_energy": "47% on Sr, 31% on P and 22% on Na"}]}, "r_pm_per_V": {"r11": -2.8}, "electrons_parts_pm_per_V": {"r11": -1.53}, "ions_parts_pm_per_V": {"r11": -1.27}, "refractive_indices_for_light_polarised": {"across c": 2.593, "along c": 2.582}}, "ground_state": {"method": "r²SCAN+rVV10", "program": "dft", "energy_above_hull_meV_per_atom": 0, "magnetic_order": "none"}, "notes_on_the_results": {"notes": ["The electrons' response keeps r²SCAN's own gap, which is about 1.8 eV on its k-mesh, though a mesh can miss the band edges. The cell is clamped, as above its acoustic resonances, so the part that a piezoelectric strain adds is left out.", "The product n³r is largest for about the same light and field as r.", "The ratio of n³r to the clamped permittivity along the field is largest for about the same light and field as r."]}, "run_times": {"this_property": ["r²SCAN DFPT Raman tensors and χ⁽²⁾ with their ground state (9 atoms, 45 k-points, 396-point k-mesh for the density and further k-points of its own for the field's response): 3.9 min on 16 vCPUs (Intel Xeon).", "r²SCAN+rVV10 finite-difference Γ-point phonons with their ground state (9 atoms, 96 k-points): 44 s on 16 vCPUs (AMD EPYC).", "r²SCAN DFPT permittivity and Born charges with their ground state (9 atoms, 96 k-points, 225-point k-mesh for the density and further k-points of its own for the field's response): 23 s on 16 vCPUs (AMD EPYC).", "Together these used 81 vCPU-minutes."]}}